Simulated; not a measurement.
{"formula": "CsMgMn2I8", "space_group": "R-3", "property": "plasma frequency and Fermi velocity", "method": {"name": "r²SCAN+U+rVV10 (U = 1.7 eV on Mn)", "program": "The DFT code and BoltzTraP2 26.3.1", "known_error": "In our tests on 28 metals, its plasma frequencies missed the measured ones by 13% in the median and were mostly too high, most of all in the magnets Fe and FeSn, at 1.7 and 2.6 times the measured."}, "notes": ["BoltzTraP2 interpolated the bands from 672 irreducible k-points. The sums over the Fermi surface are at 300 K, without spin–orbit coupling. The plasma frequency is Drude's, unscreened. All electrons are taken to have one mean free path λ, which isn't calculated. Correlations that make electrons heavier are left out.", "These figures depend on the U, and this method can leave a real Mott insulator metallic.", "These are the figures of the magnetic order that is given, and can change much with that order.", "The remaining notes are on the crystal's structure and ground state.", "r²SCAN+U+rVV10 can choose the wrong magnetic order, or give one to a crystal that really has none."], "caution": "The crystal's structure or ground state is in some doubt; see the notes after the results.", "values": {"plasma_frequency_eV": 0.94, "rms_fermi_velocity_1e5_m_per_s": 1.42, "resistivity_times_mean_free_path_1e-16_ohm_m2": 86.7, "spin_polarisation_of_current_percent": 100}, "structure": {"cell": {"a": 7.278, "c": 30.532}, "sites": [["Cs", "3a", 0, 0, 0], ["Mg", "3b", 0, 0, 0.5], ["Mn", "6c", 0, 0, 0.2467], ["I", "6c", 0, 0, 0.334], ["I", "18f", 0.025, 0.3377, 0.5552]], "relaxed_in": "r²SCAN+U+rVV10 (U = 1.7 eV on Mn)", "starting_structure": "a calculated one from the Alexandria database"}, "ground_state": {"method": "r²SCAN+U+rVV10", "program": "dft", "energy_above_hull_meV_per_atom": 97, "magnetic_order": "ferromagnetic"}, "notes_on_the_results": {"notes": ["The resistivity times λ is 89.8 × 10⁻¹⁶ Ω m² in the ab plane and 80.9 along c, with a harmonic mean of 86.7.", "The mean plasma frequency is 0.94 eV for the majority spin and 0.00 eV for the minority spin, which add in squares. In these sums the two spins have 0.65 and 0.00 states per eV and atom. With one relaxation time, the current's spin polarisation is 100%, in favour of the majority spin.", "The remaining notes are on the crystal's structure and ground state.", "The ground state's Fermi level lies about 0.2 eV below a gap of about 2.9 eV, with 1 hole between them for every 12 atoms.", "The crystal comes out as a metal with its U, which suits insulators: a U favours moments, and an order of charges or orbitals that would open a gap can be missed."]}, "run_times": {"this_property": ["r²SCAN+U+rVV10 single point with band energies, 8 runs (12 atoms, 196 k-points, spin-polarised): from 39 s (bands at 35 k-points) to 2.7 min (bands at 320 k-points) on 16 vCPUs (Intel Xeon), summing to 15 min.", "BoltzTraP2, band interpolation and Boltzmann transport, 4 runs (12 atoms): from 2 s (10 bands, 222 irreducible k-points) to 4 s (11 bands, 672 irreducible k-points) on 4 vCPUs (AMD EPYC), summing to 12 s.", "Together these used 4.1 vCPU-hours."]}}